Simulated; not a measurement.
{"material": "Dy on InAlP₂(110)", "family": "semiconductors under one contact", "design": {"semiconductor": "InAlP2", "face": "(110)", "contact": "Dy"}, "name": "Dy on InAlP₂(110)", "semiconductor": "InAlP2", "semiconductor_face": "(110)", "contact": "Dy", "contact_structure": "hcp", "contact_space_group": "P6_3/mmc", "spin": "none, so any magnetic order is left out", "terminating_element": null, "segregated_element": null, "method": "Periodic cells of alternating semiconductor and contact, each with two interfaces and its own orientation of the contact, which takes the strain. The learned potential PET-MAD chose each cell's endings and arrangement. Our DFT code then relaxed all but the semiconductor's middle in r²SCAN (PAW, 480 eV). A barrier joins r²SCAN's Fermi level to the bulk's HSE06 band edges through the electrostatic potential in that middle, with spin–orbit coupling in the valence edge. It and the interface energy are means of the cell's two interfaces. The interface energy is against the bulk semiconductor and the strained contact, whose strain energy is the learned potential's, at the chemical potentials given, which are in the middle of any range that is left free, and against the pure element for any added atoms. That with no reservoir has each cell at the potentials that favour it least, of those that the two crystals allow with the difference between the two mixed elements held as given. A relaxation has settled once its forces are under 0.12 eV/Å and the next step promises under 0.03 eV, or once they are under 0.35 eV/Å and two steps have gained under 0.03 eV.", "check_against_measurements": {"summary": "The calculated electron barriers were compared with 84 published values, for cleanly laid metals and a few silicides on 16 semiconductors, and their difference between two semiconductors under one contact was 0.42 eV off (root mean square), or 0.38 eV without two partly finished cases. Diamond, SiC, GaN and ZnO were then set aside, as their barriers had been 0.6 to 1.2 eV off in separate checks of changing the contact, and on the other eleven it was 0.30 eV off, against 0.58 eV for predicting none, with barriers that were 0.16 eV too low on average, and nearly 0.4 eV on ZnS, ZnTe and CdTe. The difference between two contacts on one III–V crystal was worse than predicting none, and so was that between two nitrides or other such compounds on Si or Ge. On Ge, counting a later comparison, six of the seven contacts that were calculated under 0.35 eV measure 0.49 to 0.60. The ordered alloys, InAs, GaSb, AlSb, AlP, BP, BAs, BeTe, CdSe, the polar faces of CdS, compound contacts on any of these but Si and Ge, hole barriers, interface energies and the effect of changing the face are unchecked.", "properties": {"electron barrier": {"bar": "missed, with an error in a change of 0.42 eV, against a bar of 0.40 and 1.50 for predicting no change, once two partly finished cases are counted", "least_change_taken_as_resolved": "0.45 eV"}}, "failed": {"a barrier's change between two contacts on one III–V crystal": "an error in a change of 0.22 eV, against a bar of 0.40 and 0.17 for predicting no change", "a barrier's change between two nitrides or other such compounds on Si or Ge": "an error in a change of 0.36 eV, against a bar of 0.40 and 0.26 for predicting no change"}}, "known_limit": "Where our DFT code holds a lanthanide's 4f shell in the core, it uses pslibrary's PAW files with an added f projector. That projector was set by agreement with VASP, so a repeat in VASP isn't wholly independent.", "notes": ["the 4f electrons of Dy are held in the core, as for a trivalent atom", "every interface is clean and at 0 K; the search lets the outer 3 to 4 Å of each crystal mix, which for a reactive metal can take up most or all of the contact, as that may be only 11 Å thick", "the search is short and can miss the lowest arrangement, and the barriers have no image lowering or band bending", "the k-mesh is shifted to leave out the zone's centre, so states at a band's very edge aren't sampled; a negative barrier means that the Fermi level lies in the band, and its size is rough", "VASP supplied the band edges' small steps from the k-mesh to the true extrema, and the spin–orbit shift", "the learned potential was given Y in place of Dy", "the two mixed elements' chemical potentials differ as the energies of formation of InP and AlP do, or as nearly as the contact allows", "InAlP₂ is an ordered crystal, which stands for the alloy with equal parts"], "caution": "Some of these results are doubtful; see the notes after them.", "electron_barrier_eV": 0.65, "hole_barrier_eV": 1.58, "hse06_band_gap_eV": 2.23, "interface_energy_J_per_m2": -3.82, "interface_energy_with_no_reservoir_J_per_m2": -3.43, "values_are": "means over the cells", "cells_without_a_result": 0, "barrier_standard_error_eV": 0.24, "barrier_standard_error_is": "from the difference between a cell's two interfaces", "chemical_potentials_against_the_elements_eV": {"In": -0.36, "Al": -1.1, "P": -0.36, "Dy": 0.0}, "cells": [{"contact_face": "(10-11)", "contact_strains_percent": [4.8, -6.5], "area_angstrom2": 45.7, "formula": "Al12Dy19In13P31", "electron_barrier_eV": 0.65, "hole_barrier_eV": 1.58, "interface_energy_J_per_m2": -3.82, "rough_electron_barriers_at_the_semiconductors_upper_and_lower_faces_from_the_field_in_its_middle_eV": [0.88, 0.41], "k_mesh": [4, 4, 1], "largest_force_eV_per_angstrom": 0.069, "relaxation_settled": true, "thickest_mixed_layer_angstrom": 8.7, "contact_atoms": 19, "contact_atoms_over_3.6_angstrom_from_the_semiconductors": 0, "structure_from_the_learned_potential": {"lattice_angstrom": [[4.012, 5.692, 0.0], [-4.012, 5.692, 0.0], [-0.097, 5.034, 40.52]], "species": ["P", "Dy", "Dy", "P", "P", "Dy", "Dy", "P", "Dy", "P", "In", "Dy", "Dy", "P", "In", "P", "P", "Al", "Al", "In", "In", "P", "P", "Al", "P", "Al", "P", "In", "In", "P", "P", "Al", "P", "Al", "P", "In", "In", "P", "P", "Al", "P", "Al", "P", "In", "In", "P", "P", "Al", "P", "Al", "P", "P", "P", "In", "In", "Al", "Al", "P", "P", "Dy", "Dy", "Dy", "P", "P", "In", "Dy", "Dy", "Dy", "P", "Dy", "Dy", "Dy", "Dy", "Dy", "Dy"], "cartesian_positions_angstrom": [[2.366, 3.043, -20.255], [-2.12, 6.092, -19.264], [-0.02, 9.032, -17.942], [3.988, 6.294, -17.265], [-0.301, 5.097, -17.263], [0.967, 3.004, -15.664], [1.622, 6.6, -15.698], [-0.263, 8.621, -15.209], [-2.381, 5.085, -15.089], [0.184, 5.023, -13.849], [-0.274, 1.459, -13.316], [1.785, 4.223, -11.792], [0.237, 7.512, -12.593], [0.42, 10.365, -12.149], [-1.208, 3.705, -11.664], [-1.907, 7.323, -10.26], [1.83, 6.77, -10.252], [0.161, 11.585, -10.088], [-0.248, 5.622, -9.788], [1.919, 8.412, -8.108], [-1.944, 8.592, -8.018], [0.053, 10.179, -8.093], [-0.081, 4.278, -7.891], [-4.012, 5.692, -6.018], [-2.006, 6.986, -6.018], [0.0, 5.692, -6.018], [2.006, 6.986, -6.018], [2.006, 2.846, -4.012], [-2.006, 2.846, -4.012], [0.0, 10.09, -4.012], [0.0, 4.398, -4.012], [-4.012, 5.692, -2.006], [-2.006, 6.986, -2.006], [0.0, 5.692, -2.006], [2.006, 6.986, -2.006], [2.006, 2.846, 0.0], [-2.006, 2.846, 0.0], [0.0, 10.09, 0.0], [0.0, 4.398, 0.0], [-4.012, 5.692, 2.006], [-2.006, 6.986, 2.006], [0.0, 5.692, 2.006], [2.006, 6.986, 2.006], [2.006, 2.846, 4.012], [-2.006, 2.846, 4.012], [0.0, 10.09, 4.012], [0.0, 4.398, 4.012], [-4.012, 5.692, 6.018], [-2.006, 6.986, 6.018], [0.0, 5.692, 6.018], [2.006, 6.986, 6.018], [0.108, 4.265, 7.837], [-0.113, 10.135, 8.056], [1.966, 8.655, 7.978], [-1.957, 8.328, 8.176], [-0.105, 4.882, 10.076], [3.658, 5.846, 10.072], [-1.884, 6.63, 10.306], [-1.362, 2.503, 10.48], [0.962, 2.713, 12.208], [1.439, 6.436, 12.254], [-2.575, 4.54, 12.205], [-0.2, 0.608, 13.727], [-0.254, 4.71, 13.768], [0.047, 8.224, 14.458], [1.98, 4.842, 15.461], [-2.042, 6.197, 15.42], [-1.025, 2.642, 15.424], [0.84, 9.754, 16.632], [0.58, 7.496, 18.093], [1.082, 2.267, 19.395], [-0.667, -0.352, 18.496], [-0.534, 7.933, 21.574], [1.6, 10.742, 21.435], [-1.061, 4.636, 18.502]]}, "structure_relaxed_in_r2scan": {"lattice_angstrom": [[4.012, 5.692, 0.0], [-4.012, 5.692, 0.0], [-0.08, 5.28, 40.254]], "species": ["P", "Dy", "Dy", "P", "P", "Dy", "Dy", "P", "Dy", "P", "In", "Dy", "Dy", "P", "In", "P", "P", "Al", "Al", "In", "In", "P", "P", "Al", "P", "Al", "P", "In", "In", "P", "P", "Al", "P", "Al", "P", "In", "In", "P", "P", "Al", "P", "Al", "P", "In", "In", "P", "P", "Al", "P", "Al", "P", "P", "P", "In", "In", "Al", "Al", "P", "P", "Dy", "Dy", "Dy", "P", "P", "In", "Dy", "Dy", "Dy", "P", "Dy", "Dy", "Dy", "Dy", "Dy", "Dy"], "cartesian_positions_angstrom": [[2.504, 2.694, -20.283], [-2.03, 5.827, -19.09], [0.211, 8.268, -18.008], [4.284, 6.531, -17.112], [0.18, 5.329, -17.292], [1.263, 3.124, -15.628], [1.964, 6.701, -15.512], [0.008, 8.647, -15.241], [-2.022, 5.021, -15.424], [0.37, 5.066, -13.799], [0.317, 1.52, -13.23], [1.696, 4.186, -11.582], [-0.073, 7.5, -12.642], [0.356, 10.351, -12.111], [-1.252, 3.631, -11.768], [-2.021, 7.303, -10.2], [1.776, 6.861, -10.264], [0.06, 11.546, -10.074], [-0.313, 5.672, -9.821], [1.897, 8.416, -8.126], [-1.992, 8.601, -8.001], [0.017, 10.171, -8.073], [-0.108, 4.319, -7.916], [-4.012, 5.692, -6.018], [-2.006, 6.986, -6.018], [0.0, 5.692, -6.018], [2.006, 6.986, -6.018], [2.006, 2.846, -4.012], [-2.006, 2.846, -4.012], [0.0, 10.09, -4.012], [0.0, 4.398, -4.012], [-4.012, 5.692, -2.006], [-2.006, 6.986, -2.006], [0.0, 5.692, -2.006], [2.006, 6.986, -2.006], [2.006, 2.846, 0.0], [-2.006, 2.846, 0.0], [0.0, 10.09, 0.0], [0.0, 4.398, 0.0], [-4.012, 5.692, 2.006], [-2.006, 6.986, 2.006], [0.0, 5.692, 2.006], [2.006, 6.986, 2.006], [2.006, 2.846, 4.012], [-2.006, 2.846, 4.012], [0.0, 10.09, 4.012], [0.0, 4.398, 4.012], [-4.012, 5.692, 6.018], [-2.006, 6.986, 6.018], [0.0, 5.692, 6.018], [2.006, 6.986, 6.018], [0.094, 4.259, 7.827], [-0.119, 10.153, 8.047], [1.955, 8.657, 7.976], [-1.947, 8.329, 8.184], [-0.17, 4.843, 10.065], [3.676, 5.841, 10.084], [-1.893, 6.623, 10.275], [-1.446, 2.418, 10.448], [0.902, 2.684, 12.162], [1.466, 6.319, 12.273], [-2.563, 4.51, 12.161], [-0.187, 0.566, 13.691], [-0.301, 4.639, 13.75], [-0.048, 8.226, 14.302], [1.845, 4.716, 15.594], [-2.091, 6.164, 15.429], [-1.119, 2.55, 15.347], [0.735, 9.67, 16.538], [0.509, 7.393, 17.967], [1.354, 2.48, 18.971], [-0.47, -0.087, 18.378], [-0.21, 8.275, 21.375], [2.278, 10.8, 21.32], [-1.076, 4.478, 18.228]]}}], "notes_on_the_results": {"notes": ["in cell 1 the two interfaces together are rich in the semiconductor's anions, as the search could choose among a face's endings and add atoms; a real contact with fewer to draw on could have another barrier", "in cell 1 none of the contact's atoms is clear of the semiconductor's, so the Fermi level is the reacted layer's, which needn't be a metal", "in its cell the two crystals have mixed, so the interface isn't abrupt: the barrier there is that of the mixed layer found, and not of the contact's own crystal and face, and the interface energy includes the heat of that reaction, as far as this thin cell and short search let it go", "the search could add or remove atoms at the chemical potentials given, as if from a reservoir, and the interface energy includes what that gained; had the two crystals been their only source, with pure elements left over or the alloy's proportions shifted, the same cells would give −3.43 J/m², or less if those elements reacted in turn", "in cell 1 the thin contact has sheared, changed its structure or lost its order, as most atoms in its middle have left its crystal's sites, and the interface energy includes what that gained"]}, "run_times": ["structure search with the learned potential PET-MAD, 4 runs (75 to 193 atoms): 543 to 961 s each on 16 vCPUs (AMD EPYC).", "r²SCAN relaxation in our DFT code (75 atoms): 185 s on 16 vCPUs (AMD EPYC).", "r²SCAN single point in our DFT code (75 atoms): 213 s on 16 vCPUs (AMD EPYC)."]}